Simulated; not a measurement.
{"series": "A molecule breaks one of a surface atom's bonds (the etchant: HF; the proton's relay: none; the atom's end groups: F₃; the atom's bonds to the solid: 1; the earlier steps: 2 × F₂; the kind of bond: one to the solid)", "what_changes": "the surface and its site", "about": "These values are gathered from the members' own records, and the series may have further members that aren't given here. A pair of members is compared in the methods that have both. The methods disagree on it if two put it in opposite orders, each by more than any stated margin, and it's otherwise too close to tell if one is within that margin. Signs are counted likewise. A percentage is null where the mean size is within the margin. Agreement between methods doesn't show that they're right.", "quantities": [{"quantity": "the barrier from the lowest earlier minimum on the surface to the saddle, in eV", "methods_and_checks": [{"for": ["Ge(100)-(2×1), with one F on each dimer atom; site 1; (*Ge)GeF₃; bond to *Ge (a back bond)", "Si(110), with one F on each top Si atom; site 1; (*Si)SiF₃; bond to *Si (a back bond)", "Si₀.₅Ge₀.₅(100)-(2×1), with one F on each dimer atom; site 5; (*Si)GeF₃; bond to *Si (a back bond)"], "about": "Plane-wave PAW DFT on slabs in VASP 6.6.1, with no zero-point terms. A learned potential proposed the structures, r²SCAN+rVV10 converged them, and any other method is a single point on those. Where 17 saddles from the same search were set against experiments, mostly for small molecules on silicon and metals, r²SCAN+rVV10's energy from the gas was off by 0.38 eV on average (70% of their mean size), and too low in 16. Against seven measured activation energies of eliminations from silanes, halodisilanes and germanes in the gas, r²SCAN+rVV10 with zero-point terms was off by 0.18 eV on average (8%), and missed our mark on the changes between like reactions (0.28 eV off, or about 100% of their mean size). On those molecules ωB97M-V (7%) and CCSD(T) (5%) met our marks. The highest step of one atom's removal didn't predict the measured activation energies of eight whole etches of Si and SiO₂, and missed our mark. Three of those, all by halogens or their atoms, had a stage for which no path to a stable product was found, and the other five were off by 0.8 eV on average (about 80%). These checks, and any counts of repeated searches, are from calculations in our DFT code, another code. The quickest 26 of 28 steps that were searched afresh in both codes had the same sort of outcome, though in one a search found only a part of the path. Their r²SCAN+rVV10 barriers and other energies differed by a mean 0.018 eV (under 2%), and by at most 0.05 eV but for two reaction energies (0.13 and 0.28 eV), whose searches probably found different products. The other 2 weren't compared. RPBE has no dispersion term, so can put a state that dispersion binds, as it does a large adsorbed molecule, far too high. The methods' agreement is therefore also counted without it. A value “on a cluster” is a hybrid's on the slab, corrected to the named method on a cluster that is cut from it, and so isn't independent of that hybrid's."}, {"for": ["Ge(110), with one F on each top Ge atom; site 1; (*Ge)GeF₃; bond to *Ge (a back bond)", "Si₀.₅Ge₀.₅(100)-(2×1), with one F on each dimer atom; site 6; (*Si)SiF₃; bond to *Si (a back bond)"], "about": "Plane-wave PAW DFT on slabs in VASP 6.6.1, with no zero-point terms. A learned potential proposed the structures, r²SCAN+rVV10 converged them, and any other method is a single point on those. Where 17 saddles from the same search were set against experiments, mostly for small molecules on silicon and metals, r²SCAN+rVV10's energy from the gas was off by 0.38 eV on average (70% of their mean size), and too low in 16. Against seven measured activation energies of eliminations from silanes, halodisilanes and germanes in the gas, r²SCAN+rVV10 with zero-point terms was off by 0.18 eV on average (8%), and missed our mark on the changes between like reactions (0.28 eV off, or about 100% of their mean size). On those molecules ωB97M-V (7%) and CCSD(T) (5%) met our marks. The highest step of one atom's removal didn't predict the measured activation energies of eight whole etches of Si and SiO₂, and missed our mark. Three of those, all by halogens or their atoms, had a stage for which no path to a stable product was found, and the other five were off by 0.8 eV on average (about 80%). These checks, and any counts of repeated searches, are from calculations in our DFT code, another code. The quickest 26 of 28 steps that were searched afresh in both codes had the same sort of outcome, though in one a search found only a part of the path. Their r²SCAN+rVV10 barriers and other energies differed by a mean 0.018 eV (under 2%), and by at most 0.05 eV but for two reaction energies (0.13 and 0.28 eV), whose searches probably found different products. The other 2 weren't compared. RPBE has no dispersion term, so can put a state that dispersion binds, as it does a large adsorbed molecule, far too high. The methods' agreement is therefore also counted without it."}], "members": [{"member": "Ge(100)-(2×1), with one F on each dimer atom; site 1; (*Ge)GeF₃; bond to *Ge (a back bond)", "note": "Its own record lists a doubt. Earlier steps left its group in a pit, and the value includes the relief of any strain there.", "r²SCAN+rVV10": 1.95, "HSE06-D3(BJ)": 2.11, "rev-vdW-DF2": 1.94, "RPBE": 1.92, "ωB97M-V on a cluster": 2.23}, {"member": "Ge(110), with one F on each top Ge atom; site 1; (*Ge)GeF₃; bond to *Ge (a back bond)", "note": "Its own record lists a doubt. Earlier steps left its group in a pit, and the value includes the relief of any strain there. A proton is held on the way by the surface's own F, so the surface helps this path as a base or a relay would. The acid gives its proton to the F on a neighbouring Ge as the bond parts, and the HF so formed delivers it at the highest saddle, once the GeF₄ is whole. DFT also converged a lower saddle on the way (+0.58 eV in r²SCAN+rVV10), which leads to another reaction: the GeF₄ forms with a neighbour's F instead, and the acid stays whole. ", "r²SCAN+rVV10": 1.16, "HSE06-D3(BJ)": 1.06, "rev-vdW-DF2": 0.73, "RPBE": 0.76}, {"member": "Si(110), with one F on each top Si atom; site 1; (*Si)SiF₃; bond to *Si (a back bond)", "note": "Its own record lists a doubt. Earlier steps left its group in a pit, and the value includes the relief of any strain there.", "r²SCAN+rVV10": 1.79, "CCSD(T) on a cluster": 2.07, "HSE06-D3(BJ)": 1.91, "rev-vdW-DF2": 1.79, "RPBE": 2.04, "ωB97M-V on a cluster": 1.92}, {"member": "Si₀.₅Ge₀.₅(100)-(2×1), with one F on each dimer atom; site 5; (*Si)GeF₃; bond to *Si (a back bond)", "note": "Its own record lists a doubt. Earlier steps left its group in a pit, and the value includes the relief of any strain there.", "r²SCAN+rVV10": 1.92, "HSE06-D3(BJ)": 2.08, "rev-vdW-DF2": 1.9, "RPBE": 1.97, "ωB97M-V on a cluster": 2.17}, {"member": "Si₀.₅Ge₀.₅(100)-(2×1), with one F on each dimer atom; site 6; (*Si)SiF₃; bond to *Si (a back bond)", "note": "Its own record lists a doubt. Earlier steps left its group in a pit, and the value includes the relief of any strain there. A proton is held on the way by the surface's own F, so the surface helps this path as a base or a relay would. ", "r²SCAN+rVV10": 1.01, "HSE06-D3(BJ)": 1.06, "rev-vdW-DF2": 0.89, "RPBE": 0.84}], "agreement": {"margin": 0.03, "all methods but RPBE and ωB97M-V on a cluster and CCSD(T) on a cluster": {"on_each_member's_sign": {"agree": 5, "disagree": 0}, "on_each_pair's_order": {"agree": 8, "disagree": 1, "too_close_to_tell": 1}}, "all methods": {"on_each_member's_sign": {"agree": 5, "disagree": 0}, "on_each_pair's_order": {"agree": 6, "disagree": 4}}, "HSE06-D3(BJ) against r²SCAN+rVV10": {"on_each_member's_sign": {"agree": 5, "disagree": 0}, "on_each_pair's_order": {"agree": 8, "disagree": 0, "too_close_to_tell": 2}, "mean_difference": 0.078, "mean_absolute_difference_as_percent_of_the_mean_size": 7.5, "mean_absolute_difference_in_changes_between_members_as_percent_of_their_mean_size": 23.9}, "rev-vdW-DF2 against r²SCAN+rVV10": {"on_each_member's_sign": {"agree": 5, "disagree": 0}, "on_each_pair's_order": {"agree": 8, "disagree": 1, "too_close_to_tell": 1}, "mean_difference": -0.116, "mean_absolute_difference_as_percent_of_the_mean_size": 7.4, "mean_absolute_difference_in_changes_between_members_as_percent_of_their_mean_size": 36.7}, "RPBE against r²SCAN+rVV10": {"on_each_member's_sign": {"agree": 5, "disagree": 0}, "on_each_pair's_order": {"agree": 6, "disagree": 3, "too_close_to_tell": 1}, "mean_difference": -0.06, "mean_absolute_difference_as_percent_of_the_mean_size": 11.5, "mean_absolute_difference_in_changes_between_members_as_percent_of_their_mean_size": 57.6}, "ωB97M-V on a cluster against r²SCAN+rVV10": {"on_each_member's_sign": {"agree": 3, "disagree": 0}, "on_each_pair's_order": {"agree": 2, "disagree": 0, "too_close_to_tell": 1}, "mean_difference": 0.22, "mean_absolute_difference_as_percent_of_the_mean_size": 11.7, "mean_absolute_difference_in_changes_between_members_as_percent_of_their_mean_size": 93.8}}}, {"quantity": "the largest rise on the whole way from the reactants to the products, any desorption included, in eV", "methods_and_checks": [{"for": ["Ge(100)-(2×1), with one F on each dimer atom; site 1; (*Ge)GeF₃; bond to *Ge (a back bond)", "Si(110), with one F on each top Si atom; site 1; (*Si)SiF₃; bond to *Si (a back bond)", "Si₀.₅Ge₀.₅(100)-(2×1), with one F on each dimer atom; site 5; (*Si)GeF₃; bond to *Si (a back bond)"], "about": "Plane-wave PAW DFT on slabs in VASP 6.6.1, with no zero-point terms. A learned potential proposed the structures, r²SCAN+rVV10 converged them, and any other method is a single point on those. Where 17 saddles from the same search were set against experiments, mostly for small molecules on silicon and metals, r²SCAN+rVV10's energy from the gas was off by 0.38 eV on average (70% of their mean size), and too low in 16. Against seven measured activation energies of eliminations from silanes, halodisilanes and germanes in the gas, r²SCAN+rVV10 with zero-point terms was off by 0.18 eV on average (8%), and missed our mark on the changes between like reactions (0.28 eV off, or about 100% of their mean size). On those molecules ωB97M-V (7%) and CCSD(T) (5%) met our marks. The highest step of one atom's removal didn't predict the measured activation energies of eight whole etches of Si and SiO₂, and missed our mark. Three of those, all by halogens or their atoms, had a stage for which no path to a stable product was found, and the other five were off by 0.8 eV on average (about 80%). These checks, and any counts of repeated searches, are from calculations in our DFT code, another code. The quickest 26 of 28 steps that were searched afresh in both codes had the same sort of outcome, though in one a search found only a part of the path. Their r²SCAN+rVV10 barriers and other energies differed by a mean 0.018 eV (under 2%), and by at most 0.05 eV but for two reaction energies (0.13 and 0.28 eV), whose searches probably found different products. The other 2 weren't compared. RPBE has no dispersion term, so can put a state that dispersion binds, as it does a large adsorbed molecule, far too high. The methods' agreement is therefore also counted without it. A value “on a cluster” is a hybrid's on the slab, corrected to the named method on a cluster that is cut from it, and so isn't independent of that hybrid's."}, {"for": ["Ge(110), with one F on each top Ge atom; site 1; (*Ge)GeF₃; bond to *Ge (a back bond)", "Si₀.₅Ge₀.₅(100)-(2×1), with one F on each dimer atom; site 6; (*Si)SiF₃; bond to *Si (a back bond)"], "about": "Plane-wave PAW DFT on slabs in VASP 6.6.1, with no zero-point terms. A learned potential proposed the structures, r²SCAN+rVV10 converged them, and any other method is a single point on those. Where 17 saddles from the same search were set against experiments, mostly for small molecules on silicon and metals, r²SCAN+rVV10's energy from the gas was off by 0.38 eV on average (70% of their mean size), and too low in 16. Against seven measured activation energies of eliminations from silanes, halodisilanes and germanes in the gas, r²SCAN+rVV10 with zero-point terms was off by 0.18 eV on average (8%), and missed our mark on the changes between like reactions (0.28 eV off, or about 100% of their mean size). On those molecules ωB97M-V (7%) and CCSD(T) (5%) met our marks. The highest step of one atom's removal didn't predict the measured activation energies of eight whole etches of Si and SiO₂, and missed our mark. Three of those, all by halogens or their atoms, had a stage for which no path to a stable product was found, and the other five were off by 0.8 eV on average (about 80%). These checks, and any counts of repeated searches, are from calculations in our DFT code, another code. The quickest 26 of 28 steps that were searched afresh in both codes had the same sort of outcome, though in one a search found only a part of the path. Their r²SCAN+rVV10 barriers and other energies differed by a mean 0.018 eV (under 2%), and by at most 0.05 eV but for two reaction energies (0.13 and 0.28 eV), whose searches probably found different products. The other 2 weren't compared. RPBE has no dispersion term, so can put a state that dispersion binds, as it does a large adsorbed molecule, far too high. The methods' agreement is therefore also counted without it."}], "members": [{"member": "Ge(100)-(2×1), with one F on each dimer atom; site 1; (*Ge)GeF₃; bond to *Ge (a back bond)", "note": "Its own record lists a doubt. Earlier steps left its group in a pit, and the value includes the relief of any strain there.", "r²SCAN+rVV10": 1.95, "HSE06-D3(BJ)": 2.11, "rev-vdW-DF2": 1.94, "RPBE": 1.92, "ωB97M-V on a cluster": 2.23}, {"member": "Ge(110), with one F on each top Ge atom; site 1; (*Ge)GeF₃; bond to *Ge (a back bond)", "note": "Its own record lists a doubt. Earlier steps left its group in a pit, and the value includes the relief of any strain there. A proton is held on the way by the surface's own F, so the surface helps this path as a base or a relay would. The acid gives its proton to the F on a neighbouring Ge as the bond parts, and the HF so formed delivers it at the highest saddle, once the GeF₄ is whole. DFT also converged a lower saddle on the way (+0.58 eV in r²SCAN+rVV10), which leads to another reaction: the GeF₄ forms with a neighbour's F instead, and the acid stays whole. ", "r²SCAN+rVV10": 1.16, "HSE06-D3(BJ)": 1.06, "rev-vdW-DF2": 0.73, "RPBE": 0.78}, {"member": "Si(110), with one F on each top Si atom; site 1; (*Si)SiF₃; bond to *Si (a back bond)", "note": "Its own record lists a doubt. Earlier steps left its group in a pit, and the value includes the relief of any strain there.", "r²SCAN+rVV10": 1.79, "CCSD(T) on a cluster": 2.07, "HSE06-D3(BJ)": 1.91, "rev-vdW-DF2": 1.79, "RPBE": 2.09, "ωB97M-V on a cluster": 1.92}, {"member": "Si₀.₅Ge₀.₅(100)-(2×1), with one F on each dimer atom; site 5; (*Si)GeF₃; bond to *Si (a back bond)", "note": "Its own record lists a doubt. Earlier steps left its group in a pit, and the value includes the relief of any strain there.", "r²SCAN+rVV10": 1.92, "HSE06-D3(BJ)": 2.08, "rev-vdW-DF2": 1.9, "RPBE": 2.06, "ωB97M-V on a cluster": 2.17}, {"member": "Si₀.₅Ge₀.₅(100)-(2×1), with one F on each dimer atom; site 6; (*Si)SiF₃; bond to *Si (a back bond)", "note": "Its own record lists a doubt. Earlier steps left its group in a pit, and the value includes the relief of any strain there. A proton is held on the way by the surface's own F, so the surface helps this path as a base or a relay would. ", "r²SCAN+rVV10": 1.01, "HSE06-D3(BJ)": 1.06, "rev-vdW-DF2": 0.89, "RPBE": 0.88}], "agreement": {"margin": 0.03, "all methods but RPBE and ωB97M-V on a cluster and CCSD(T) on a cluster": {"on_each_member's_sign": {"agree": 5, "disagree": 0}, "on_each_pair's_order": {"agree": 8, "disagree": 1, "too_close_to_tell": 1}}, "all methods": {"on_each_member's_sign": {"agree": 5, "disagree": 0}, "on_each_pair's_order": {"agree": 6, "disagree": 3, "too_close_to_tell": 1}}, "HSE06-D3(BJ) against r²SCAN+rVV10": {"on_each_member's_sign": {"agree": 5, "disagree": 0}, "on_each_pair's_order": {"agree": 8, "disagree": 0, "too_close_to_tell": 2}, "mean_difference": 0.078, "mean_absolute_difference_as_percent_of_the_mean_size": 7.5, "mean_absolute_difference_in_changes_between_members_as_percent_of_their_mean_size": 23.9}, "rev-vdW-DF2 against r²SCAN+rVV10": {"on_each_member's_sign": {"agree": 5, "disagree": 0}, "on_each_pair's_order": {"agree": 8, "disagree": 1, "too_close_to_tell": 1}, "mean_difference": -0.116, "mean_absolute_difference_as_percent_of_the_mean_size": 7.4, "mean_absolute_difference_in_changes_between_members_as_percent_of_their_mean_size": 36.7}, "RPBE against r²SCAN+rVV10": {"on_each_member's_sign": {"agree": 5, "disagree": 0}, "on_each_pair's_order": {"agree": 6, "disagree": 2, "too_close_to_tell": 2}, "mean_difference": -0.02, "mean_absolute_difference_as_percent_of_the_mean_size": 12.5, "mean_absolute_difference_in_changes_between_members_as_percent_of_their_mean_size": 61.7}, "ωB97M-V on a cluster against r²SCAN+rVV10": {"on_each_member's_sign": {"agree": 3, "disagree": 0}, "on_each_pair's_order": {"agree": 2, "disagree": 0, "too_close_to_tell": 1}, "mean_difference": 0.22, "mean_absolute_difference_as_percent_of_the_mean_size": 11.7, "mean_absolute_difference_in_changes_between_members_as_percent_of_their_mean_size": 93.8}}}, {"quantity": "the saddle's energy from the gas, in eV", "methods_and_checks": [{"for": ["Ge(100)-(2×1), with one F on each dimer atom; site 1; (*Ge)GeF₃; bond to *Ge (a back bond)", "Si(110), with one F on each top Si atom; site 1; (*Si)SiF₃; bond to *Si (a back bond)", "Si₀.₅Ge₀.₅(100)-(2×1), with one F on each dimer atom; site 5; (*Si)GeF₃; bond to *Si (a back bond)"], "about": "Plane-wave PAW DFT on slabs in VASP 6.6.1, with no zero-point terms. A learned potential proposed the structures, r²SCAN+rVV10 converged them, and any other method is a single point on those. Where 17 saddles from the same search were set against experiments, mostly for small molecules on silicon and metals, r²SCAN+rVV10's energy from the gas was off by 0.38 eV on average (70% of their mean size), and too low in 16. Against seven measured activation energies of eliminations from silanes, halodisilanes and germanes in the gas, r²SCAN+rVV10 with zero-point terms was off by 0.18 eV on average (8%), and missed our mark on the changes between like reactions (0.28 eV off, or about 100% of their mean size). On those molecules ωB97M-V (7%) and CCSD(T) (5%) met our marks. The highest step of one atom's removal didn't predict the measured activation energies of eight whole etches of Si and SiO₂, and missed our mark. Three of those, all by halogens or their atoms, had a stage for which no path to a stable product was found, and the other five were off by 0.8 eV on average (about 80%). These checks, and any counts of repeated searches, are from calculations in our DFT code, another code. The quickest 26 of 28 steps that were searched afresh in both codes had the same sort of outcome, though in one a search found only a part of the path. Their r²SCAN+rVV10 barriers and other energies differed by a mean 0.018 eV (under 2%), and by at most 0.05 eV but for two reaction energies (0.13 and 0.28 eV), whose searches probably found different products. The other 2 weren't compared. RPBE has no dispersion term, so can put a state that dispersion binds, as it does a large adsorbed molecule, far too high. The methods' agreement is therefore also counted without it. A value “on a cluster” is a hybrid's on the slab, corrected to the named method on a cluster that is cut from it, and so isn't independent of that hybrid's."}, {"for": ["Ge(110), with one F on each top Ge atom; site 1; (*Ge)GeF₃; bond to *Ge (a back bond)", "Si₀.₅Ge₀.₅(100)-(2×1), with one F on each dimer atom; site 6; (*Si)SiF₃; bond to *Si (a back bond)"], "about": "Plane-wave PAW DFT on slabs in VASP 6.6.1, with no zero-point terms. A learned potential proposed the structures, r²SCAN+rVV10 converged them, and any other method is a single point on those. Where 17 saddles from the same search were set against experiments, mostly for small molecules on silicon and metals, r²SCAN+rVV10's energy from the gas was off by 0.38 eV on average (70% of their mean size), and too low in 16. Against seven measured activation energies of eliminations from silanes, halodisilanes and germanes in the gas, r²SCAN+rVV10 with zero-point terms was off by 0.18 eV on average (8%), and missed our mark on the changes between like reactions (0.28 eV off, or about 100% of their mean size). On those molecules ωB97M-V (7%) and CCSD(T) (5%) met our marks. The highest step of one atom's removal didn't predict the measured activation energies of eight whole etches of Si and SiO₂, and missed our mark. Three of those, all by halogens or their atoms, had a stage for which no path to a stable product was found, and the other five were off by 0.8 eV on average (about 80%). These checks, and any counts of repeated searches, are from calculations in our DFT code, another code. The quickest 26 of 28 steps that were searched afresh in both codes had the same sort of outcome, though in one a search found only a part of the path. Their r²SCAN+rVV10 barriers and other energies differed by a mean 0.018 eV (under 2%), and by at most 0.05 eV but for two reaction energies (0.13 and 0.28 eV), whose searches probably found different products. The other 2 weren't compared. RPBE has no dispersion term, so can put a state that dispersion binds, as it does a large adsorbed molecule, far too high. The methods' agreement is therefore also counted without it."}], "members": [{"member": "Ge(100)-(2×1), with one F on each dimer atom; site 1; (*Ge)GeF₃; bond to *Ge (a back bond)", "note": "Its own record lists a doubt. Earlier steps left its group in a pit, and the value includes the relief of any strain there.", "r²SCAN+rVV10": 1.3, "HSE06-D3(BJ)": 1.6, "rev-vdW-DF2": 1.39, "RPBE": 1.76, "ωB97M-V on a cluster": 1.67}, {"member": "Ge(110), with one F on each top Ge atom; site 1; (*Ge)GeF₃; bond to *Ge (a back bond)", "note": "Its own record lists a doubt. Earlier steps left its group in a pit, and the value includes the relief of any strain there. A proton is held on the way by the surface's own F, so the surface helps this path as a base or a relay would. The acid gives its proton to the F on a neighbouring Ge as the bond parts, and the HF so formed delivers it at the highest saddle, once the GeF₄ is whole. DFT also converged a lower saddle on the way (+0.58 eV in r²SCAN+rVV10), which leads to another reaction: the GeF₄ forms with a neighbour's F instead, and the acid stays whole. ", "r²SCAN+rVV10": 0.89, "HSE06-D3(BJ)": 0.88, "rev-vdW-DF2": 0.53, "RPBE": 0.78}, {"member": "Si(110), with one F on each top Si atom; site 1; (*Si)SiF₃; bond to *Si (a back bond)", "note": "Its own record lists a doubt. Earlier steps left its group in a pit, and the value includes the relief of any strain there.", "r²SCAN+rVV10": 1.5, "CCSD(T) on a cluster": 1.89, "HSE06-D3(BJ)": 1.73, "rev-vdW-DF2": 1.58, "RPBE": 2.09, "ωB97M-V on a cluster": 1.74}, {"member": "Si₀.₅Ge₀.₅(100)-(2×1), with one F on each dimer atom; site 5; (*Si)GeF₃; bond to *Si (a back bond)", "note": "Its own record lists a doubt. Earlier steps left its group in a pit, and the value includes the relief of any strain there.", "r²SCAN+rVV10": 1.51, "HSE06-D3(BJ)": 1.81, "rev-vdW-DF2": 1.61, "RPBE": 2.06, "ωB97M-V on a cluster": 1.88}, {"member": "Si₀.₅Ge₀.₅(100)-(2×1), with one F on each dimer atom; site 6; (*Si)SiF₃; bond to *Si (a back bond)", "note": "Its own record lists a doubt. Earlier steps left its group in a pit, and the value includes the relief of any strain there. A proton is held on the way by the surface's own F, so the surface helps this path as a base or a relay would. ", "r²SCAN+rVV10": 0.5, "HSE06-D3(BJ)": 0.69, "rev-vdW-DF2": 0.47, "RPBE": 0.88}], "agreement": {"margin": 0.03, "all methods but RPBE and ωB97M-V on a cluster and CCSD(T) on a cluster": {"on_each_member's_sign": {"agree": 5, "disagree": 0}, "on_each_pair's_order": {"agree": 9, "disagree": 0, "too_close_to_tell": 1}}, "all methods": {"on_each_member's_sign": {"agree": 5, "disagree": 0}, "on_each_pair's_order": {"agree": 8, "disagree": 1, "too_close_to_tell": 1}}, "HSE06-D3(BJ) against r²SCAN+rVV10": {"on_each_member's_sign": {"agree": 5, "disagree": 0}, "on_each_pair's_order": {"agree": 9, "disagree": 0, "too_close_to_tell": 1}, "mean_difference": 0.202, "mean_absolute_difference_as_percent_of_the_mean_size": 18.1, "mean_absolute_difference_in_changes_between_members_as_percent_of_their_mean_size": 27.8}, "rev-vdW-DF2 against r²SCAN+rVV10": {"on_each_member's_sign": {"agree": 5, "disagree": 0}, "on_each_pair's_order": {"agree": 9, "disagree": 0, "too_close_to_tell": 1}, "mean_difference": -0.024, "mean_absolute_difference_as_percent_of_the_mean_size": 11.6, "mean_absolute_difference_in_changes_between_members_as_percent_of_their_mean_size": 39.5}, "RPBE against r²SCAN+rVV10": {"on_each_member's_sign": {"agree": 5, "disagree": 0}, "on_each_pair's_order": {"agree": 8, "disagree": 1, "too_close_to_tell": 1}, "mean_difference": 0.374, "mean_absolute_difference_as_percent_of_the_mean_size": 36.7, "mean_absolute_difference_in_changes_between_members_as_percent_of_their_mean_size": 59.7}, "ωB97M-V on a cluster against r²SCAN+rVV10": {"on_each_member's_sign": {"agree": 3, "disagree": 0}, "on_each_pair's_order": {"agree": 2, "disagree": 0, "too_close_to_tell": 1}, "mean_difference": 0.327, "mean_absolute_difference_as_percent_of_the_mean_size": 22.7, "mean_absolute_difference_in_changes_between_members_as_percent_of_their_mean_size": 61.9}}}, {"quantity": "the adsorption energy, in eV", "methods_and_checks": [{"for": ["Ge(100)-(2×1), with one F on each dimer atom; site 1; (*Ge)GeF₃; bond to *Ge (a back bond)", "Si(110), with one F on each top Si atom; site 1; (*Si)SiF₃; bond to *Si (a back bond)", "Si₀.₅Ge₀.₅(100)-(2×1), with one F on each dimer atom; site 5; (*Si)GeF₃; bond to *Si (a back bond)"], "about": "Plane-wave PAW DFT on slabs in VASP 6.6.1, with no zero-point terms. A learned potential proposed the structures, r²SCAN+rVV10 converged them, and any other method is a single point on those. Where 17 saddles from the same search were set against experiments, mostly for small molecules on silicon and metals, r²SCAN+rVV10's energy from the gas was off by 0.38 eV on average (70% of their mean size), and too low in 16. Against seven measured activation energies of eliminations from silanes, halodisilanes and germanes in the gas, r²SCAN+rVV10 with zero-point terms was off by 0.18 eV on average (8%), and missed our mark on the changes between like reactions (0.28 eV off, or about 100% of their mean size). On those molecules ωB97M-V (7%) and CCSD(T) (5%) met our marks. The highest step of one atom's removal didn't predict the measured activation energies of eight whole etches of Si and SiO₂, and missed our mark. Three of those, all by halogens or their atoms, had a stage for which no path to a stable product was found, and the other five were off by 0.8 eV on average (about 80%). These checks, and any counts of repeated searches, are from calculations in our DFT code, another code. The quickest 26 of 28 steps that were searched afresh in both codes had the same sort of outcome, though in one a search found only a part of the path. Their r²SCAN+rVV10 barriers and other energies differed by a mean 0.018 eV (under 2%), and by at most 0.05 eV but for two reaction energies (0.13 and 0.28 eV), whose searches probably found different products. The other 2 weren't compared. RPBE has no dispersion term, so can put a state that dispersion binds, as it does a large adsorbed molecule, far too high. The methods' agreement is therefore also counted without it. A value “on a cluster” is a hybrid's on the slab, corrected to the named method on a cluster that is cut from it, and so isn't independent of that hybrid's."}, {"for": ["Ge(110), with one F on each top Ge atom; site 1; (*Ge)GeF₃; bond to *Ge (a back bond)", "Si₀.₅Ge₀.₅(100)-(2×1), with one F on each dimer atom; site 6; (*Si)SiF₃; bond to *Si (a back bond)"], "about": "Plane-wave PAW DFT on slabs in VASP 6.6.1, with no zero-point terms. A learned potential proposed the structures, r²SCAN+rVV10 converged them, and any other method is a single point on those. Where 17 saddles from the same search were set against experiments, mostly for small molecules on silicon and metals, r²SCAN+rVV10's energy from the gas was off by 0.38 eV on average (70% of their mean size), and too low in 16. Against seven measured activation energies of eliminations from silanes, halodisilanes and germanes in the gas, r²SCAN+rVV10 with zero-point terms was off by 0.18 eV on average (8%), and missed our mark on the changes between like reactions (0.28 eV off, or about 100% of their mean size). On those molecules ωB97M-V (7%) and CCSD(T) (5%) met our marks. The highest step of one atom's removal didn't predict the measured activation energies of eight whole etches of Si and SiO₂, and missed our mark. Three of those, all by halogens or their atoms, had a stage for which no path to a stable product was found, and the other five were off by 0.8 eV on average (about 80%). These checks, and any counts of repeated searches, are from calculations in our DFT code, another code. The quickest 26 of 28 steps that were searched afresh in both codes had the same sort of outcome, though in one a search found only a part of the path. Their r²SCAN+rVV10 barriers and other energies differed by a mean 0.018 eV (under 2%), and by at most 0.05 eV but for two reaction energies (0.13 and 0.28 eV), whose searches probably found different products. The other 2 weren't compared. RPBE has no dispersion term, so can put a state that dispersion binds, as it does a large adsorbed molecule, far too high. The methods' agreement is therefore also counted without it."}], "members": [{"member": "Ge(100)-(2×1), with one F on each dimer atom; site 1; (*Ge)GeF₃; bond to *Ge (a back bond)", "note": "Its own record lists a doubt. Earlier steps left its group in a pit, and the value includes the relief of any strain there.", "r²SCAN+rVV10": -0.65, "HSE06-D3(BJ)": -0.51, "rev-vdW-DF2": -0.55, "RPBE": -0.15, "ωB97M-V on a cluster": -0.57}, {"member": "Ge(110), with one F on each top Ge atom; site 1; (*Ge)GeF₃; bond to *Ge (a back bond)", "note": "Its own record lists a doubt. Earlier steps left its group in a pit, and the value includes the relief of any strain there.", "r²SCAN+rVV10": -0.26, "HSE06-D3(BJ)": -0.18, "rev-vdW-DF2": -0.2, "RPBE": 0.02}, {"member": "Si(110), with one F on each top Si atom; site 1; (*Si)SiF₃; bond to *Si (a back bond)", "note": "Its own record lists a doubt. Earlier steps left its group in a pit, and the value includes the relief of any strain there.", "r²SCAN+rVV10": -0.29, "CCSD(T) on a cluster": -0.17, "HSE06-D3(BJ)": -0.18, "rev-vdW-DF2": -0.21, "RPBE": 0.05, "ωB97M-V on a cluster": -0.18}, {"member": "Si₀.₅Ge₀.₅(100)-(2×1), with one F on each dimer atom; site 5; (*Si)GeF₃; bond to *Si (a back bond)", "note": "Its own record lists a doubt. Earlier steps left its group in a pit, and the value includes the relief of any strain there.", "r²SCAN+rVV10": -0.41, "HSE06-D3(BJ)": -0.26, "rev-vdW-DF2": -0.29, "RPBE": 0.1, "ωB97M-V on a cluster": -0.29}, {"member": "Si₀.₅Ge₀.₅(100)-(2×1), with one F on each dimer atom; site 6; (*Si)SiF₃; bond to *Si (a back bond)", "note": "Its own record lists a doubt. Earlier steps left its group in a pit, and the value includes the relief of any strain there.", "r²SCAN+rVV10": -0.51, "HSE06-D3(BJ)": -0.37, "rev-vdW-DF2": -0.41, "RPBE": 0.04}], "agreement": {"margin": 0.03, "all methods but RPBE and ωB97M-V on a cluster and CCSD(T) on a cluster": {"on_each_member's_sign": {"agree": 5, "disagree": 0}, "on_each_pair's_order": {"agree": 9, "disagree": 0, "too_close_to_tell": 1}}, "all methods": {"on_each_member's_sign": {"agree": 1, "disagree": 3, "too_close_to_tell": 1}, "on_each_pair's_order": {"agree": 5, "disagree": 2, "too_close_to_tell": 3}}, "HSE06-D3(BJ) against r²SCAN+rVV10": {"on_each_member's_sign": {"agree": 5, "disagree": 0}, "on_each_pair's_order": {"agree": 9, "disagree": 0, "too_close_to_tell": 1}, "mean_difference": 0.124, "mean_absolute_difference_as_percent_of_the_mean_size": 29.2, "mean_absolute_difference_in_changes_between_members_as_percent_of_their_mean_size": 17.0}, "rev-vdW-DF2 against r²SCAN+rVV10": {"on_each_member's_sign": {"agree": 5, "disagree": 0}, "on_each_pair's_order": {"agree": 9, "disagree": 0, "too_close_to_tell": 1}, "mean_difference": 0.092, "mean_absolute_difference_as_percent_of_the_mean_size": 21.7, "mean_absolute_difference_in_changes_between_members_as_percent_of_their_mean_size": 14.0}, "RPBE against r²SCAN+rVV10": {"on_each_member's_sign": {"agree": 1, "disagree": 3, "too_close_to_tell": 1}, "on_each_pair's_order": {"agree": 5, "disagree": 2, "too_close_to_tell": 3}, "mean_difference": 0.436, "mean_absolute_difference_as_percent_of_the_mean_size": 102.8, "mean_absolute_difference_in_changes_between_members_as_percent_of_their_mean_size": 71.0}, "ωB97M-V on a cluster against r²SCAN+rVV10": {"on_each_member's_sign": {"agree": 3, "disagree": 0}, "on_each_pair's_order": {"agree": 3, "disagree": 0}, "mean_difference": 0.103, "mean_absolute_difference_as_percent_of_the_mean_size": 23.0, "mean_absolute_difference_in_changes_between_members_as_percent_of_their_mean_size": 11.1}}}, {"quantity": "the reaction energy, in eV", "methods_and_checks": [{"for": ["Ge(100)-(2×1), with one F on each dimer atom; site 1; (*Ge)GeF₃; bond to *Ge (a back bond)", "Si(110), with one F on each top Si atom; site 1; (*Si)SiF₃; bond to *Si (a back bond)", "Si₀.₅Ge₀.₅(100)-(2×1), with one F on each dimer atom; site 5; (*Si)GeF₃; bond to *Si (a back bond)"], "about": "Plane-wave PAW DFT on slabs in VASP 6.6.1, with no zero-point terms. A learned potential proposed the structures, r²SCAN+rVV10 converged them, and any other method is a single point on those. Where 17 saddles from the same search were set against experiments, mostly for small molecules on silicon and metals, r²SCAN+rVV10's energy from the gas was off by 0.38 eV on average (70% of their mean size), and too low in 16. Against seven measured activation energies of eliminations from silanes, halodisilanes and germanes in the gas, r²SCAN+rVV10 with zero-point terms was off by 0.18 eV on average (8%), and missed our mark on the changes between like reactions (0.28 eV off, or about 100% of their mean size). On those molecules ωB97M-V (7%) and CCSD(T) (5%) met our marks. The highest step of one atom's removal didn't predict the measured activation energies of eight whole etches of Si and SiO₂, and missed our mark. Three of those, all by halogens or their atoms, had a stage for which no path to a stable product was found, and the other five were off by 0.8 eV on average (about 80%). These checks, and any counts of repeated searches, are from calculations in our DFT code, another code. The quickest 26 of 28 steps that were searched afresh in both codes had the same sort of outcome, though in one a search found only a part of the path. Their r²SCAN+rVV10 barriers and other energies differed by a mean 0.018 eV (under 2%), and by at most 0.05 eV but for two reaction energies (0.13 and 0.28 eV), whose searches probably found different products. The other 2 weren't compared. RPBE has no dispersion term, so can put a state that dispersion binds, as it does a large adsorbed molecule, far too high. The methods' agreement is therefore also counted without it. A value “on a cluster” is a hybrid's on the slab, corrected to the named method on a cluster that is cut from it, and so isn't independent of that hybrid's."}, {"for": ["Ge(110), with one F on each top Ge atom; site 1; (*Ge)GeF₃; bond to *Ge (a back bond)", "Si₀.₅Ge₀.₅(100)-(2×1), with one F on each dimer atom; site 6; (*Si)SiF₃; bond to *Si (a back bond)"], "about": "Plane-wave PAW DFT on slabs in VASP 6.6.1, with no zero-point terms. A learned potential proposed the structures, r²SCAN+rVV10 converged them, and any other method is a single point on those. Where 17 saddles from the same search were set against experiments, mostly for small molecules on silicon and metals, r²SCAN+rVV10's energy from the gas was off by 0.38 eV on average (70% of their mean size), and too low in 16. Against seven measured activation energies of eliminations from silanes, halodisilanes and germanes in the gas, r²SCAN+rVV10 with zero-point terms was off by 0.18 eV on average (8%), and missed our mark on the changes between like reactions (0.28 eV off, or about 100% of their mean size). On those molecules ωB97M-V (7%) and CCSD(T) (5%) met our marks. The highest step of one atom's removal didn't predict the measured activation energies of eight whole etches of Si and SiO₂, and missed our mark. Three of those, all by halogens or their atoms, had a stage for which no path to a stable product was found, and the other five were off by 0.8 eV on average (about 80%). These checks, and any counts of repeated searches, are from calculations in our DFT code, another code. The quickest 26 of 28 steps that were searched afresh in both codes had the same sort of outcome, though in one a search found only a part of the path. Their r²SCAN+rVV10 barriers and other energies differed by a mean 0.018 eV (under 2%), and by at most 0.05 eV but for two reaction energies (0.13 and 0.28 eV), whose searches probably found different products. The other 2 weren't compared. RPBE has no dispersion term, so can put a state that dispersion binds, as it does a large adsorbed molecule, far too high. The methods' agreement is therefore also counted without it."}], "members": [{"member": "Ge(100)-(2×1), with one F on each dimer atom; site 1; (*Ge)GeF₃; bond to *Ge (a back bond)", "note": "Its own record lists a doubt. Earlier steps left its group in a pit, and the value includes the relief of any strain there.", "r²SCAN+rVV10": 0.46, "HSE06-D3(BJ)": 0.31, "rev-vdW-DF2": 0.42, "RPBE": -0.52, "ωB97M-V on a cluster": 0.32}, {"member": "Ge(110), with one F on each top Ge atom; site 1; (*Ge)GeF₃; bond to *Ge (a back bond)", "note": "Its own record lists a doubt. Earlier steps left its group in a pit, and the value includes the relief of any strain there.", "r²SCAN+rVV10": -0.04, "HSE06-D3(BJ)": -0.26, "rev-vdW-DF2": -0.26, "RPBE": -1.47}, {"member": "Si(110), with one F on each top Si atom; site 1; (*Si)SiF₃; bond to *Si (a back bond)", "note": "Its own record lists a doubt. Earlier steps left its group in a pit, and the value includes the relief of any strain there.", "r²SCAN+rVV10": -2.47, "CCSD(T) on a cluster": -2.7, "HSE06-D3(BJ)": -2.44, "rev-vdW-DF2": -2.47, "RPBE": -3.64, "ωB97M-V on a cluster": -2.57}, {"member": "Si₀.₅Ge₀.₅(100)-(2×1), with one F on each dimer atom; site 5; (*Si)GeF₃; bond to *Si (a back bond)", "note": "Its own record lists a doubt. Earlier steps left its group in a pit, and the value includes the relief of any strain there.", "r²SCAN+rVV10": 0.29, "HSE06-D3(BJ)": 0.19, "rev-vdW-DF2": 0.22, "RPBE": -0.7, "ωB97M-V on a cluster": 0.16}, {"member": "Si₀.₅Ge₀.₅(100)-(2×1), with one F on each dimer atom; site 6; (*Si)SiF₃; bond to *Si (a back bond)", "note": "Its own record lists a doubt. Earlier steps left its group in a pit, and the value includes the relief of any strain there.", "r²SCAN+rVV10": -1.42, "HSE06-D3(BJ)": -1.36, "rev-vdW-DF2": -1.31, "RPBE": -1.97}], "agreement": {"margin": 0.03, "all methods but RPBE and ωB97M-V on a cluster and CCSD(T) on a cluster": {"on_each_member's_sign": {"agree": 5, "disagree": 0}, "on_each_pair's_order": {"agree": 10, "disagree": 0}}, "all methods": {"on_each_member's_sign": {"agree": 3, "disagree": 2}, "on_each_pair's_order": {"agree": 10, "disagree": 0}}, "HSE06-D3(BJ) against r²SCAN+rVV10": {"on_each_member's_sign": {"agree": 5, "disagree": 0}, "on_each_pair's_order": {"agree": 10, "disagree": 0}, "mean_difference": -0.076, "mean_absolute_difference_as_percent_of_the_mean_size": 12.0, "mean_absolute_difference_in_changes_between_members_as_percent_of_their_mean_size": 9.8}, "rev-vdW-DF2 against r²SCAN+rVV10": {"on_each_member's_sign": {"agree": 5, "disagree": 0}, "on_each_pair's_order": {"agree": 10, "disagree": 0}, "mean_difference": -0.044, "mean_absolute_difference_as_percent_of_the_mean_size": 9.4, "mean_absolute_difference_in_changes_between_members_as_percent_of_their_mean_size": 9.6}, "RPBE against r²SCAN+rVV10": {"on_each_member's_sign": {"agree": 3, "disagree": 2}, "on_each_pair's_order": {"agree": 10, "disagree": 0}, "mean_difference": -1.02, "mean_absolute_difference_as_percent_of_the_mean_size": 109.4, "mean_absolute_difference_in_changes_between_members_as_percent_of_their_mean_size": 25.8}, "ωB97M-V on a cluster against r²SCAN+rVV10": {"on_each_member's_sign": {"agree": 3, "disagree": 0}, "on_each_pair's_order": {"agree": 3, "disagree": 0}, "mean_difference": -0.123, "mean_absolute_difference_as_percent_of_the_mean_size": 11.5, "mean_absolute_difference_in_changes_between_members_as_percent_of_their_mean_size": 1.4}}}]}